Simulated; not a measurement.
{"formula": "Ag2CrF8", "space_group": "P-1", "property": "band gap and magnetic moments under pressure", "method": {"name": "r²SCAN, from cells of slightly less and more volume with the shape and atoms relaxed, at 0 K", "program": "dft", "known_error": "In our tests of r²SCAN on nine mostly stiff crystals without moments, the gap's dE/d ln V was on average 1.0 eV from the measured one and its dE/dP 7 meV per GPa, though a soft crystal's error per GPa can be many times that, and those tests say nothing of a magnet's slopes."}, "notes": ["The remaining notes are on the crystal's structure and ground state.", "r²SCAN can choose the wrong magnetic order, or give one to a crystal that really has none."], "caution": "The crystal's structure or ground state is in some doubt; see the notes after the results.", "structure": {"cell": {"a": 4.219, "b": 5.315, "c": 6.708, "alpha": 68.28, "beta": 90.03, "gamma": 91.8}, "sites": [["Ag", "2i", 0.2291, 0.2916, 0.4131], ["Cr", "1a", 0, 0, 0], ["F", "2i", 0.2525, 0.0986, 0.7564], ["F", "2i", 0.2283, 0.7101, 0.1308], ["F", "2i", 0.2413, 0.2018, 0.1084], ["F", "2i", 0.2692, 0.7044, 0.5711]], "relaxed_in": "r²SCAN", "starting_structure": "a calculated one from the Alexandria database"}, "values": {"gap_slope_with_pressure_meV_per_GPa": 19.6, "gap_slope_with_log_volume_eV": -1.18, "least_direct_gap_slope_with_log_volume_eV": -1.28, "log_moment_slope_with_log_volume": -0.36, "hydrostatic_bulk_modulus_GPa": 60.1}, "ground_state": {"method": "r²SCAN", "program": "dft", "energy_above_hull_meV_per_atom": 55, "band_gap_eV": 0.1, "magnetic_order": "antiferromagnetic"}, "notes_on_the_results": {"notes": ["With 1% less and more volume (steps of 0.01 in ln V), and the shape and atoms relaxed, in the same magnetic order, the pressure changes by +0.62 and −0.58 GPa, which is a bulk modulus of 60.1 GPa. Each 1% of volume changes a by 0.19%, b by 0.70% and c by 0.16%, and the angles too.", "The r²SCAN gap changes by +12 meV when squeezed and by −12 meV when stretched, so dE/d ln V is −1.18 eV and dE/dP is 19.6 meV per GPa.", "The least direct gap changes by +13 meV when squeezed and by −13 meV when stretched, so its dE/d ln V is −1.28 eV and its dE/dP is 21.3 meV per GPa.", "The integral of the spin density's size, which is 0.27 μB per atom, changes by +0.34% when squeezed and by −0.39% when stretched, so d ln m/d ln V is −0.36.", "The remaining notes are on the crystal's structure and ground state.", "Without a U, the gap in r²SCAN of a compound with moments on an open d shell can be several times too narrow."]}, "run_times": {"this_property": ["r²SCAN relaxation in a fixed cell, 11 runs (22 atoms, 150 k-points, spin-polarised): from 39 s (2 steps) to 92 s (6 steps) on 16 vCPUs (AMD EPYC), summing to 11 min.", "r²SCAN single point with band energies, 3 runs (22 atoms, 150 k-points, bands at 279 k-points, spin-polarised): 66 to 81 s each on 16 vCPUs (AMD EPYC), summing to 3.6 min.", "Together these used 3.9 vCPU-hours."]}}